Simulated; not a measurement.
{"formula": "Tl2Pb2InBr7", "space_group": "Imm2", "property": "orbital make-up of the electronic states", "method": {"name": "r²SCAN+rVV10, with Löwdin's projections of the states", "program": "our DFT code", "known_error": "In our tests on 61 crystals, our DFT code and VASP agreed within 0.05 eV on a centre and 1 point on a share nine times in ten, but another choice of orbitals often changes a share by 10 to 60% of itself, and typically moves a centre by 0.1 eV, or by 0.3 for an early metal's d and 0.7 for a metal's p."}, "notes": ["Our DFT code projects the states on free atoms' orbitals, made orthogonal by Löwdin's method, and our own script averages over energy, so counts and shares are approximate.", "A shell's centre is the mean energy of the middle 80% of its filled states, over all its element's atoms, and its marks are the means around their 10% and 90% points. Its count includes its share of the bonds, so a formally empty shell has one too.", "Energies are from the valence-band top, and states are counted down to −17 eV. A shell may have gaps between its marks, so its centre is a mean and needn't be a level. Weight in a distant band can pull a mark far out, and the centre too.", "The shares of the highest filled and the lowest empty state are means over any states that are degenerate with them. Those within 0.3 eV can differ, since a flatter band nearby can outweigh that state.", "The rest of the states lies in shells that aren't named, such as most elements' outer s, or in no orbital, as between the atoms.", "These states are calculated without spin–orbit coupling, which would split Br 4p, In 5p, Pb 6p and Tl 6p.", "The remaining notes are on the crystal's structure and ground state.", "Without spin–orbit coupling, the gap in r²SCAN+rVV10 of a halide of Tl or Pb is typically about 10% too narrow.", "With spin–orbit coupling a gap in r²SCAN+rVV10 is usually too narrow, so it needn't be nearer the real one than the gap without."], "caution": "The crystal's structure or ground state is in some doubt; see the notes after the results.", "values": {"filled_shells": {"Tl 6s": {"electrons_per_atom": 2.0, "centre_eV": -3.91, "lower_mark_eV": -4.9, "upper_mark_eV": -0.8}, "Tl 6p": {"electrons_per_atom": 0.8, "centre_eV": null, "lower_mark_eV": null, "upper_mark_eV": -1.4}, "Pb 6s": {"electrons_per_atom": 2.0, "centre_eV": -6.85, "lower_mark_eV": -8.5, "upper_mark_eV": -0.8}, "Pb 6p": {"electrons_per_atom": 1.4, "centre_eV": null, "lower_mark_eV": null, "upper_mark_eV": -1.7}, "In 5s": {"electrons_per_atom": 2.0, "centre_eV": -2.14, "lower_mark_eV": -3.8, "upper_mark_eV": -0.3}, "In 5p": {"electrons_per_atom": 0.7, "centre_eV": null, "lower_mark_eV": null, "upper_mark_eV": -1.6}, "Br 4p": {"electrons_per_atom": 5.4, "centre_eV": -1.96, "lower_mark_eV": -3.6, "upper_mark_eV": -0.7}}, "shares_within_0.3_eV_of_the_valence_band_top_percent": {"Br 4p": 62, "In 5s": 28, "Pb 6s": 6, "Tl 6s": 1, "Pb 6p": 1, "the rest": 1}, "shares_within_0.3_eV_of_the_conduction_band_bottom_percent": {"Pb 6p": 49, "Tl 6p": 23, "Br 4p": 8, "In 5p": 4, "Pb 6s": 1, "Tl 6s": 1, "the rest": 13}, "shares_of_the_highest_filled_state_percent": {"Br 4p": 78, "Pb 6s": 18, "Tl 6s": 2, "Pb 6p": 1, "Tl 6p": 1, "the rest": 1}, "shares_of_the_lowest_empty_state_percent": {"Pb 6p": 50, "Tl 6p": 21, "Br 4p": 8, "In 5p": 4, "Pb 6s": 2, "Tl 6s": 1, "the rest": 14}}, "structure": {"cell": {"a": 5.12, "b": 26.04, "c": 6.812}, "sites": [["Tl", "4d", 0, 0.2977, 0], ["Pb", "4d", 0, 0.391, 0.5655], ["In", "2a", 0, 0, 0.5147], ["Br", "2b", 0, 0.5, 0.6932], ["Br", "4d", 0, 0.1259, 0.2782], ["Br", "4d", 0, 0.2777, 0.4708], ["Br", "4d", 0, 0.4199, 0.1646]], "relaxed_in": "r²SCAN+rVV10", "starting_structure": "a calculated one from the Alexandria database"}, "ground_state": {"method": "r²SCAN+rVV10", "program": "our DFT code", "energy_above_hull_meV_per_atom": 109, "magnetic_order": "none"}, "notes_on_the_results": {"notes": ["Part of Tl 6p lies far down, among the s bands, which pull its lower mark down to −14.3 eV, and can pull its centre too, which comes out at −4.30 eV, so neither is given as a value.", "Part of Pb 6p lies far down, among the s bands, which pull its lower mark down to −13.9 eV, and can pull its centre too, which comes out at −3.99 eV, so neither is given as a value.", "Part of In 5p lies far down, among the s bands, which pull its lower mark down to −14.3 eV, and can pull its centre too, which comes out at −3.92 eV, so neither is given as a value.", "The remaining notes are on the crystal's structure and ground state.", "The crystal's relaxation moved far from the starting structure."]}, "run_times": {"this_property": ["Our DFT code, r²SCAN+rVV10 single point with density of states (12 atoms, 5×5×5 k-mesh, 11×11×11 k-mesh for the density of states): 2.4 min on 16 vCPUs (Intel Xeon)."]}}